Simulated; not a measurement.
{"formula": "Mn2VO5", "space_group": "C2/c", "property": "lattice thermal conductivity", "of": {"temperature_K": 300}, "method": {"name": "the phonons' Boltzmann equation with three-phonon, four-phonon and isotope scattering but none by spins, and wave-like tunnelling between branches, on forces from r²SCAN+U", "program": "The DFT code, phono3py 4.13 and FourPhonon 1.3, with our own scripts for the force constants", "known_error": "In our test of r²SCAN near 300 K on 44 crystals that are bonded in three dimensions, it lay typically 13% above single crystals' measured values and 50% above polycrystals', and one in ten was off by a factor of 2. None of those was a metal or a magnet, or held hydrogen."}, "notes": ["The crystal is taken as perfectly ordered, and any mixing of its elements on one kind of site, as in a solid solution, would usually lower the conductivity, and greatly if their masses differ widely.", "The conductivity is a mean over directions, for the perfect lattice as it is at 0 K, whether or not that survives to this temperature.", "The force constants were fitted to the forces in 86 randomly displaced supercells, with Born charges found by perturbation theory with PBEsol+U, on the crystal as relaxed in that, with a U of 3.9 eV on Mn and 2.4 eV on V.", "The forces are those of the antiferromagnetic state that was calculated, at 0 K. Heat that the spins carry is left out, and so is their scattering of phonons. That scattering would lower the lattice's part, above all where the spins are disordered. In our test at 300 K, MnF₂, MnO and MnTe, and NiO and Fe₂O₃ with a U, came out at 0.7 to 1.4 times their measured conductivities, but Cr₂O₃ at 3.4 times.", "The strongest bonds set the cubic forces' share, which says little of a loosely held atom.", "The carriers' medians are weighted by the heat that each mode carries, and that of the free path needn't be the product of the other two. These medians follow whichever modes still carry the heat, so more scattering can raise them.", "Branches are counted from the lowest at each wavevector.", "The phonons' mesh has 490 wavevectors, and a listed mode's share of the heat is that of all its equivalent wavevectors together. The modes nearest Γ also stand for the longer waves that the mesh misses, so their shares, and those of the lowest frequencies, depend on the mesh.", "Tunnelling between branches is in the conductivity, and is left out of the shares of the heat and of the medians.", "An element's sites are numbered in the order in which the structure lists them.", "The heat capacity and the diffusivity too are the vibrations' alone.", "Wavevectors q are in the reciprocal axes of the conventional cell.", "The remaining notes are on the crystal's structure and ground state.", "In our tests on oxides, the gap in r²SCAN with a U missed measured ones by 0.5 eV on average, and was about as often too wide as too narrow.", "r²SCAN+U can choose the wrong magnetic order, or give one to a crystal that really has none."], "values": {"conductivity_W_per_m_K": 3.6, "conductivity_by_axis_W_per_m_K": {"a": 4.8, "b": 3.3, "c": 3.4}, "principal_conductivities_W_per_m_K": [2.6, 3.3, 4.9], "isotopically_pure_conductivity_W_per_m_K": 3.6, "conductivity_in_100_nm_grains_W_per_m_K": 3.0, "conductivity_by_axis_within_one_100_nm_grain_W_per_m_K": {"a": 4.1, "b": 2.7, "c": 2.7}, "frequency_below_which_heat_is_carried_in_100_nm_grains_cm-1": {"50%": 103, "90%": 327}, "percent_of_heat_by_the_lowest_three_branches_in_100_nm_grains": 50, "lattice_thermal_diffusivity_mm2_per_s": 1.4, "isochoric_heat_capacity_MJ_per_m3_K": 2.57, "heat_carriers": {"median_free_path_nm": 8.1, "median_speed_km_per_s": 3.0, "median_lifetime_ps": 2.9, "percent_of_heat_capacity_that_carries_half_the_heat": 1.4}, "frequency_below_which_heat_is_carried_cm-1": {"50%": 78, "90%": 286}, "percent_of_heat_by_frequency_cm-1": {"0 to 50": 25, "50 to 100": 34, "100 to 150": 16, "150 to 200": 9, "200 to 250": 4, "250 to 300": 2, "300 to 350": 3, "350 to 400": 3, "over 400": 4}, "percent_of_heat_by_branch": {"1": 12, "2": 29, "3": 18, "4": 4, "5": 3, "6": 3, "7 to 48": 31}, "modes_that_carry_the_most_heat": [{"branch": 2, "at": "q = (0, 1/5, 0)", "equivalent_wavevectors": 2, "frequency_cm-1": 31, "speed_km_per_s": 3.7, "lifetime_ps": 57, "percent_of_heat": 4.9}, {"branch": 3, "at": "q = (1/7, 0, −1/7)", "equivalent_wavevectors": 2, "frequency_cm-1": 52, "speed_km_per_s": 6.9, "lifetime_ps": 16, "percent_of_heat": 3.8}, {"branch": 2, "at": "q = (1/7, 0, −1/7)", "equivalent_wavevectors": 2, "frequency_cm-1": 29, "speed_km_per_s": 3.8, "lifetime_ps": 52, "percent_of_heat": 3.7}, {"branch": 3, "at": "q = (1/7, 1/5, −1/7)", "equivalent_wavevectors": 4, "frequency_cm-1": 75, "speed_km_per_s": 6.4, "lifetime_ps": 7.9, "percent_of_heat": 3.0}, {"branch": 3, "at": "q = (1/7, 0, 0)", "equivalent_wavevectors": 2, "frequency_cm-1": 50, "speed_km_per_s": 6.4, "lifetime_ps": 8.7, "percent_of_heat": 1.7}, {"branch": 1, "at": "q = (1/7, 0, −1/7)", "equivalent_wavevectors": 2, "frequency_cm-1": 28, "speed_km_per_s": 3.6, "lifetime_ps": 26, "percent_of_heat": 1.7}, {"branch": 2, "at": "q = (0, 1/5, 1/7)", "equivalent_wavevectors": 4, "frequency_cm-1": 42, "speed_km_per_s": 3.7, "lifetime_ps": 13, "percent_of_heat": 1.7}, {"branch": 3, "at": "q = (0, 0, 1/7)", "equivalent_wavevectors": 2, "frequency_cm-1": 46, "speed_km_per_s": 5.5, "lifetime_ps": 10, "percent_of_heat": 1.6}], "heat_capacity_weighted_anharmonic_linewidth_percent_of_frequency": 3.4, "cubic_forces_at_classical_thermal_displacements_percent_of_harmonic": 16, "four_phonon_percent_of_heat_carrying_phonons_scattering": 12, "tunnelling_percent_of_conductivity": 18}, "structure": {"cell": {"a": 7.706, "b": 8.265, "c": 7.169, "beta": 120.38}, "sites": [["Mn", "4a", 0, 0, 0], ["Mn", "4c", 0.25, 0.25, 0], ["V", "4e", 0, 0.3857, 0.25], ["O", "4e", 0, 0.9052, 0.25], ["O", "8f", 0.0181, 0.2627, 0.072], ["O", "8f", 0.2086, 0.4884, 0.8657]], "relaxed_in": "r²SCAN+U (U = 1.7 eV on Mn and 1 eV on V)", "starting_structure": "a calculated one from the Alexandria database"}, "ground_state": {"method": "r²SCAN+U", "program": "dft", "energy_above_hull_meV_per_atom": 35, "magnetic_order": "antiferromagnetic"}, "notes_on_the_results": {"notes": ["The direction of the lowest principal value lies 7° from the normal to a and b.", "The conductivity would be 12% higher without four-phonon scattering, and unchanged in the relaxation-time approximation.", "Our own correction for the longest sound waves, which phono3py's mesh samples poorly, gives 11% of the conductivity.", "The grains' walls are taken to scatter every phonon. The conductivity in grains includes 0.66 W/(m K) of tunnelling, which was calculated again with the walls' scattering added to the modes' widths. The values by axis within one grain include tunnelling.", "Tunnelling isn't calculated again for the mean values without four-phonon scattering and with one isotope of each element, but is held at 0.66 W/(m K).", "By the fitted force constants, the lowest optical mode at Γ is 81 cm⁻¹, with 92% of its kinetic energy on O (44% on O2 and 41% on O3); and the lowest mode of the waves that double the cell, at q = (1/2, 1/2, 1/2), is 65 cm⁻¹, with 58% of its kinetic energy on Mn (52% on Mn2), 29% on O (16% on O2) and 14% on V. A mode can be low because its atoms are heavy, so these shares needn't show which atom is held most loosely.", "A separate calculation of its harmonic spectrum, by frozen waves, found no imaginary mode at its own wavevectors."]}, "run_times": {"this_property": ["Drawing of randomly displaced supercells: 2 s on 4 vCPUs (AMD EPYC).", "r²SCAN+U single point, 90 runs (spin-polarised): from 15 s (48 atoms, 9 k-points) to 2.0 min (80 atoms, 16 k-points) on 16 vCPUs, summing to 62 min.", "PBEsol+U single point, 4 runs (16 atoms, spin-polarised): from 9 s (32 k-points, light settings) to 35 s (45 k-points) on 4 vCPUs, summing to 72 s.", "PBEsol+U single point (16 atoms, 180 k-points, spin-polarised): 27 s on 16 vCPUs (Intel Xeon).", "PBEsol+U search for the lowest filling of the orbitals, 2 runs (16 atoms, 18 k-points, spin-polarised, light settings): 7 to 12 s each on 4 vCPUs.", "PBEsol+U relaxation (16 atoms, 45 k-points, spin-polarised, 6 steps): 15 s on 16 vCPUs (AMD EPYC).", "PBEsol+U single point with band energies, 3 runs (16 atoms, 180 k-points, spin-polarised): from 14 s (bands at 67 k-points) to 38 s (bands at 30 k-points) on 16 vCPUs, summing to 85 s.", "PBEsol+U DFPT permittivity and Born charges with their ground state (16 atoms, 128 k-points, further k-points of its own for the field's response, spin-polarised): 1.8 min on 16 vCPUs (AMD EPYC).", "phono3py and FourPhonon, phonon Boltzmann transport with three-phonon scattering and randomly sampled four-phonon processes, after a fit of force constants to given forces (16 atoms, 490 three-phonon q-points): 6.8 min on 16 vCPUs (AMD EPYC).", "Together these used 20 vCPU-hours."]}}